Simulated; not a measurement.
{"formula": "Tl2Ag2ThS4", "space_group": "C2/m", "property": "relaxed structure and formation energy", "method": {"name": "r²SCAN+rVV10", "program": "our DFT code"}, "notes": ["A learned potential took the relaxation's first steps, and DFT finished it. No distortion of lower symmetry was looked for, except any that an order of spins or orbitals brings, so the crystal may be unstable against one.", "The values with spin–orbit coupling rest on a further run, with no atom moved. All the others leave it out. In our tests on ThN and ThTe, the coupling raised the formation energy by 0.01 eV per atom in our DFT code, but by 0.06 and 0.03 in VASP.", "The hull is built from a list of measured and predicted phases of these elements, in the same method. Most of those were relaxed by a learned potential and then loosely by DFT, which in a few left the potential's cell as it was.", "In our tests the cohesive energies of 22 transition metals missed by 0.4 eV per atom on average, and a compound carries its elements' errors in proportion.", "In our tests the cohesive energies of Th to Cm missed by up to 1 eV per atom.", "Without spin–orbit coupling, which lowers free atoms of Tl, Pb, Bi and Po, the cohesive energy is too high.", "A label such as S1 counts that element's sites, in the structure's order.", "The formation energy is relative to hcp Tl, fcc Ag, fcc Th and orthorhombic S₈.", "Our list of phases has no other structure of this formula, so none was compared.", "Thorium has no stable isotope, so this crystal is radioactive.", "r²SCAN+rVV10 puts Cu's and Ag's filled d levels too high, so such a compound's gap is typically 0.6 to 1.1 eV too narrow, and can close."], "structure": {"cell": {"a": 15.065, "b": 4.175, "c": 7.605, "beta": 111.48}, "sites": [["Tl", "4i", 0.1392, 0, 0.5709], ["Ag", "4i", 0.3183, 0, 0.0163], ["Th", "2a", 0, 0, 0], ["S", "4i", 0.1982, 0, 0.201], ["S", "4i", 0.4907, 0, 0.2396]], "relaxed_in": "r²SCAN+rVV10", "before_relaxation": {"source": "a calculated one from the Alexandria database", "space_group": "C2/m", "cell": {"a": 15.217, "b": 4.212, "c": 7.765, "beta": 111.49}, "sites": [["Tl", "4i", 0.1403, 0, 0.5723], ["Ag", "4i", 0.3202, 0, 0.0169], ["Th", "2a", 0, 0, 0], ["S", "4i", 0.1973, 0, 0.196], ["S", "4i", 0.4921, 0, 0.235]]}}, "values": {"formation_energy_eV_per_atom": -0.967, "energy_above_hull_meV_per_atom": 3, "cohesive_energy_eV_per_atom": 4.27, "band_gap_eV": 1.53, "gap_is_direct": false, "least_direct_gap_eV": 1.62, "density_g_per_cm3": 7.35, "volume_Å3_per_atom": 24.73, "magnetic_order": "none", "formation_energy_with_spin_orbit_eV_per_atom": -0.93, "band_gap_with_spin_orbit_eV": 1.45, "least_direct_gap_with_spin_orbit_eV": 1.54, "dimensions_of_bonding": 3, "is_polar": false, "nearest_neighbours_Å": {"Ag–S": 2.53, "Th–S": 2.81, "Tl–S": 3.2}, "neighbours": {"Tl": "7 S at 3.20 to 3.51 Å and 3 Ag (1 at 3.47 and 2 at 3.63 Å)", "Ag": "4 S (1 at 2.53, 2 at 2.62 and 1 at 2.67 Å), 2 Ag at 2.88 Å, 3 Tl (1 at 3.47 and 2 at 3.63 Å) and 2 Th at 3.48 Å [AgS₄ tetrahedron, angles 105 to 114°]", "Th": "6 S at 2.81 Å and 4 Ag at 3.48 Å [ThS₆ octahedron, angles 84 to 96°]", "S1": "3 Ag (2 at 2.62 and 1 at 2.67 Å), 1 Th at 2.81 Å and 3 Tl (2 at 3.20 and 1 at 3.25 Å)", "S2": "1 Ag at 2.53 Å, 2 Th at 2.81 Å and 4 Tl (2 at 3.40 and 2 at 3.51 Å)"}, "shortest_distances_of_other_pairs_Å": {"Tl–Tl": 3.93}, "lowest_mixture_of_other_formulas": [{"formula": "Tl2Ag4S3", "space_group": "Pmmn", "share_of_atoms": 0.5, "formation_energy_eV_per_atom": -0.235, "structure_is_by_analogy": true}, {"formula": "ThS2", "space_group": "Pnma", "share_of_atoms": 0.25, "formation_energy_eV_per_atom": -2.329, "structure_is_from": "the Materials Project"}, {"formula": "Tl4ThS4", "space_group": "C2/m", "share_of_atoms": 0.25, "formation_energy_eV_per_atom": -1.082, "structure_is_from": "Alexandria"}], "energy_above_that_mixture_meV_per_atom": 3}, "notes_on_the_results": {"notes": ["Through its 7 S, Tl shares faces with 3 Tl and 1 Th, edges with 4 Tl, 3 Ag and 1 Th, and corners with 7 Ag and 6 Th. Through its 4 S, Ag shares edges with 3 Tl, 2 Ag and 2 Th, and corners with 7 Tl, 2 Ag (Ag–S–Ag 106°) and 1 Th. Through its 6 S, Th shares faces with 2 Tl, edges with 2 Tl, 4 Ag and 2 Th, and corners with 12 Tl and 2 Ag.", "No moments survive from a start with parallel spins.", "The band gap is indirect, from Γ to the zone-boundary point k = (0, 0, 0.5). The least direct gap lies at the zone-boundary point k = (0, 0, 0.5). Here k is in the reciprocal axes of the conventional cell."], "on_the_method": {"known_error": "On compounds with a large volume per atom in our tests, it missed measured formation enthalpies by 0.06 eV per atom and volumes by 1.7% on average. Its competing phases and elements may have used any of our builds. Put on one zero, their energies agreed within 0.13 meV per atom in nine of ten, but about one magnetic run in fifty ended in another state."}}, "run_times": {"relaxation_and_ground_state": ["The learned potential PET-MAD, first guess at the structure, which DFT may not use (9 atoms): 10 s on 4 vCPUs (AMD EPYC).", "Our DFT code, r²SCAN+rVV10 single point, 2 runs (9 atoms): 6 s (36 k-points) and 12 s (48 k-points, spin-polarised) on 4 vCPUs (AMD EPYC).", "Our DFT code, r²SCAN+rVV10 relaxation, 2 runs (9 atoms): 6 s (48 k-points, 7 steps) and 7 s (200 k-points, 2 steps) on 16 vCPUs (AMD EPYC).", "Our DFT code, r²SCAN+rVV10 single point with band energies (9 atoms, 48 k-points, bands at 109 k-points): 8 s on 16 vCPUs (AMD EPYC).", "Our DFT code, r²SCAN+rVV10 single point with band energies, 2 runs (9 atoms, 48 k-points): 10 s (bands at 20 k-points) and 14 s (bands at 29 k-points) on 4 vCPUs.", "Our DFT code, r²SCAN+rVV10+SOC single point with band energies (9 atoms, 36 k-points, bands at 12 k-points): 5 s on 16 vCPUs (AMD EPYC).", "Together these used 10 vCPU-minutes."]}}